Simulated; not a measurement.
{"formula": "C2H4K2N2O5", "space_group": "P2_1/c", "property": "point defect", "of": {"defect": "K vacancy", "site": ["K", "4e", 0.1868, 0.7376, 0.22]}, "method": {"name": "r²SCAN+rVV10 supercell at one k-point, searched from several starting structures in PBEsol, corrected for its size, and set against HSE06's band edges", "program": "VASP 6.6.1, with our DFT code for the band edges and the permittivity, and pydefect 0.10.1 for the correction", "known_error": "This sort of defect wasn't checked systematically, but donors' levels deeper than 0.1 eV were 0.4 eV from measured ones on average, and anion vacancies' 0.6 eV, and localised holes were up to 0.8 eV too deep; formation energies were 0.5 eV off for Schottky and Frenkel pairs, nearly all in halides, and a like calculation of neutral oxygen vacancies was 0.8 eV off."}, "notes": ["Charges from +3 to −1 were calculated, in a supercell of 120 atoms whose images lie 8.5 Å apart. There, at one mean-value k-point, away from Γ, VASP relaxed nine defect structures with PBEsol, and then, with r²SCAN+rVV10, the best at each charge that the defect held. A relaxation stops, often at its first step in the second functional, once it is predicted to gain under 4 meV more in the first or 8 meV in the second, and that gain is counted. One that runs out of steps may have up to 50 meV left. The size correction (after Kumagai and Oba) uses a static permittivity of 4.5 to 5.5 by axis.", "The remaining notes are on the crystal's structure and ground state.", "The gap in r²SCAN+rVV10 is typically 20 to 30% too narrow, by our tests."], "caution": "Some of these results are doubtful; see the notes after them.", "structure": {"cell": {"a": 7.73, "b": 13.367, "c": 7.045, "beta": 109.96}, "sites": [["K", "4e", 0.1192, 0.0286, 0.3225], ["K", "4e", 0.1868, 0.7376, 0.22], ["C", "4e", 0.1841, 0.1896, 0.7397], ["C", "4e", 0.3493, 0.1236, 0.8556], ["O", "4e", 0.0381, 0.1482, 0.6319], ["O", "4e", 0.1916, 0.595, 0.5137], ["O", "4e", 0.2086, 0.2176, 0.2639], ["O", "4e", 0.2665, 0.5366, 0.2054], ["O", "4e", 0.4444, 0.6596, 0.0305], ["N", "4e", 0.2594, 0.5067, 0.5222], ["N", "4e", 0.2959, 0.0199, 0.8635], ["H", "4e", 0.4089, 0.1508, 1.0101], ["H", "4e", 0.4176, 0.6055, 0.1094], ["H", "4e", 0.4524, 0.1261, 0.7814], ["H", "4e", 0.4279, 0.1806, 0.3941]], "relaxed_in": "r²SCAN+rVV10", "starting_structure": "a measured one from the Crystallography Open Database"}, "values": {"host_band_gap_eV": 4.5, "stable_charges": [0, -1], "further_charges_may_be_stable": true, "transition_levels": [{"charges": "0/-1", "above_valence_band_eV": 1.76, "below_conduction_band_eV": 2.75, "kind": "hole localised at the defect"}], "formation_energy_with_fermi_level_at_valence_band_top_eV": {"0": 1.41, "-1": 3.16}, "formation_energy_with_fermi_level_in_mid_gap_eV": 0.91, "growth_for_these_energies": {"chemical_potentials_from_elements_at_0_K_eV": {"K": -2.28}, "in_equilibrium_with": ["the phases into which the crystal would decompose, in its place", "solid K₂CO₃ from the Materials Project", "solid KHCO₃ from the Materials Project", "solid NH₄CH₂O₂N from the Materials Project", "solid K₂C₃O₃N₃H"]}, "unpaired_electrons": {"0": 1, "-1": 0}}, "ground_state": {"method": "r²SCAN+rVV10", "program": "our DFT code", "energy_above_hull_meV_per_atom": 331, "magnetic_order": "none"}, "notes_on_the_results": {"notes": ["Aligned by the mean electrostatic potential, HSE06's valence-band top lies 0.56 eV below r²SCAN+rVV10's, and its conduction-band bottom 0.50 eV above r²SCAN+rVV10's, whose gap is 3.44 eV with the supercell's settings. Unless it is said below, a deep level stays put while those edges move, so its depth changes by that edge's shift.", "At the level (0/−1) the hole is localised on and around one O (one with 2 K and 1 N neighbours). Its energy is taken from the orbital that it empties, in the distorted cell with that orbital filled, since r²SCAN would spread it out, and moves with the valence-band top from r²SCAN to HSE06. In our tests holes that spread this far over their neighbours came out 0.2 to 0.3 eV too deep in a cell of the usual size. It isn't known whether the defect can turn positive, since no starting structure put a second hole into the first one's distortion.", "At a charge of −1, its 8 nearest O (at first 2.67 to 3.11 Å away) move by up to 0.3 Å outwards, its nearest H (at first 2.80 Å away) moves about 0.05 Å outwards, and its nearest C (at first 3.13 Å away) moves about 0.15 Å outwards. At a charge of 0 the defect has the localised hole. 31% of its orbital is on one O, with 27% on another O and 30% in all on two N nearby. The first O's bond to N, of 1.30 Å, shortens by 0.06 Å, and its 2 bonds to K, of 2.70 to 2.81 Å, lengthen by between 0.10 and 0.17 Å.", "By these energies the crystal can't form from H₂, N₂ and O₂ at 1000 K and 1 bar (−0.71 eV for H, −1.03 eV for N and −1.10 eV for O), so, of the growths that its competing phases allow, the one that needs the least of those gases is taken, whether or not it is the best. These energies put the crystal 329 meV per atom above its competing phases of other formulas, so it is taken as level with them, which narrows the chemical potentials' range or fixes them.", "The following capture's numbers are only for information, and aren't settled, since the carrier is loosely trapped, and in GaN such a one's emission came out 0.8 eV too low. At a charge of 0 the defect can capture an electron from the conduction-band bottom, which frees 2.75 eV. The atoms then move, by 3.2 amu^½ Å in mass-weighted distance, and give 1.04 eV to phonons, so the emission peaks at 1.70 eV. Of that relaxation, 0.32 eV is the correction for the cell's size, mostly for the ions' polarisation beyond it. The motion and its forces are only those within the cell. By the forces that set off that motion, the phonons' mean energy is 128 meV, and so the Huang–Rhys factor is 8.2. That makes the band 0.86 eV wide at half its height in the cold, and 0.87 eV at 300 K. The two states' parabolas cross 0.69 eV up, which is the classical barrier to capture without light. Any error in HSE06's gap passes into these energies.", "It didn't settle on every site, so a lower one may have been missed.", "By this method a hole also traps itself in the perfect crystal, by 0.91 eV, so no more than the rest of its depth binds it to the defect.", "With the Fermi level less than 1.34 eV below the conduction-band bottom its energy is below zero, so it would form until it had pushed the Fermi level back. No growth is in equilibrium with so unstable a crystal. Its own atoms' chemical potentials are on average 0.33 eV higher than those that are used, and one element's may be many times that, which would shift the formation energies, but not the levels.", "HSE06 often makes so wide a gap too narrow, by a few tenths of an eV or, in the widest, by over 2 eV, so levels may lie further from one edge or both than is given, and one just inside the true gap may be missed. The edges' error also passes into the formation energies of charged states, and of those with a shallow or localised carrier."]}, "run_times": {"this_property": ["Our DFT code, r²SCAN single point, 2 runs (60 atoms): 10 s (20 k-points) and 21 s (60 k-points) on 16 vCPUs (AMD EPYC).", "Our DFT code, r²SCAN single point with band energies, 3 runs (60 atoms): from 14 s (32 k-points, bands at 4 k-points) to 28 s (20 k-points, bands at 81 k-points) on 16 vCPUs (AMD EPYC), summing to 67 s.", "Our DFT code, HSE06 single point with band energies (60 atoms, 10 k-points, bands at 2 k-points): 2.9 min on 32 vCPUs (AMD EPYC).", "Our DFT code, r²SCAN DFPT Γ-point phonons, permittivity and Born charges with their ground state (60 atoms, 20 k-points, further k-points of its own for the field's response): 3.7 min on 16 vCPUs (AMD EPYC).", "pydefect, finite-size charge corrections, 23 runs: 2 to 8 s each on 4 vCPUs, summing to 78 s.", "Its runs, timed or not, include those on the perfect crystal, and any on an element, but not those behind its hull of competing phases."]}}